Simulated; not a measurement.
{"formula": "Li3Sr3Ni4N4", "space_group": "Immm", "property": "electric field gradients and quadrupole couplings", "method": {"name": "r²SCAN", "program": "our DFT code", "known_error": "In our tests on 74 crystals, none a known magnet or with a U, 83 quadrupole couplings lay typically 10% from the measured ones, but small ones can be far off, and in four salts with nearly degenerate d orbitals Fe's Mössbauer splittings were mostly 1.6 to 3 times too large."}, "notes": ["The gradients are for atoms at rest. Vzz is the tensor's principal value of largest size. A coupling is the size of eQVzz/h, for the isotope's tabulated quadrupole moment Q (Stone, IAEA, INDC(NDS)-0833, 2021). A site's number counts its element's sites in the structure's order.", "The gradient at Ni is less sure than the known error says. In our repeats of gradients over 0.3 × 10²¹ V/m² that passed our other checks, our DFT code's and VASP's sizes differed by over a quarter at 17 of 48 sites of Ni and 12 of 44 of Ir, against 4% of all others.", "The gradients are those of the magnetic state, whose order, uneven filling of the orbitals or slight distortion can give a site a gradient or an asymmetry that the structure's symmetry forbids. Where it makes a site's atoms differ, the largest is given. An NQR line leaves out the hyperfine field of that order, which would split it."], "caution": "The crystal's structure or ground state is in some doubt; see the notes after the results.", "structure": {"cell": {"a": 4.014, "b": 6.988, "c": 16.68}, "sites": [["Li", "2a", 0, 0, 0], ["Li", "4j", 0.5, 0, 0.1159], ["Sr", "2c", 0.5, 0.5, 0], ["Sr", "4i", 0, 0, 0.2817], ["Ni", "8l", 0, 0.2502, 0.1196], ["N", "4i", 0, 0, 0.12], ["N", "4j", 0.5, 0, 0.3836]], "relaxed_in": "r²SCAN", "starting_structure": "a calculated one from the Materials Project"}, "values": {"sites": {"Li1": {"Vzz_1e21_V_per_m2": -0.42, "asymmetry": 0.66, "isotope": "7Li", "quadrupole_coupling_size_MHz": 0.405, "highest_NQR_line_MHz": 0.217}, "Li2": {"Vzz_1e21_V_per_m2": -0.41, "asymmetry": 0.76, "isotope": "7Li", "quadrupole_coupling_size_MHz": 0.394, "highest_NQR_line_MHz": 0.215}, "Sr1": {"Vzz_1e21_V_per_m2": 8.43, "asymmetry": 0.28, "isotope": "87Sr", "quadrupole_coupling_size_MHz": 62.2, "highest_NQR_line_MHz": 10.3}, "Sr2": {"Vzz_1e21_V_per_m2": -7.57, "asymmetry": 0.79, "isotope": "87Sr", "quadrupole_coupling_size_MHz": 55.8, "highest_NQR_line_MHz": 8.81}, "Ni": {"Vzz_1e21_V_per_m2": -3.77, "asymmetry": 0.15, "isotope": "61Ni", "quadrupole_coupling_size_MHz": 14.8, "highest_NQR_line_MHz": 7.4}, "N1": {"Vzz_1e21_V_per_m2": -2.79, "asymmetry": 0.12, "Vzz_axis": "along b (towards a neighbouring Ni)", "isotope": "14N", "quadrupole_coupling_size_MHz": 1.38, "highest_NQR_line_MHz": 1.07}, "N2": {"Vzz_1e21_V_per_m2": -2.65, "asymmetry": 0.43, "Vzz_axis": "along b (towards a neighbouring Ni)", "isotope": "14N", "quadrupole_coupling_size_MHz": 1.31, "highest_NQR_line_MHz": 1.12}}}, "ground_state": {"method": "r²SCAN", "program": "our DFT code", "energy_above_hull_meV_per_atom": 0, "magnetic_order": "antiferromagnetic", "kind_of_order_is_decided_in_this_method": false}, "notes_on_the_results": {"notes": ["By Löwdin's projections, N1's p orbital along the axis of Vzz holds 1.52 electrons, and the two across it 1.51 each on average; N2's p orbital along the axis of Vzz holds 1.47 electrons, and the two across it 1.42 each on average. These counts move charge from anions to cations, so they compare only between sites with like neighbours, and to about 0.03 electron. In our tests an imbalance of under 0.2 electron followed the gradient poorly.", "At Li1, Li2, Sr1, Sr2 and Ni, a coarser mesh of k-points may change the gradient by up to a quarter, or by 0.04 × 10²¹ V/m² where it is small.", "The remaining notes are on the crystal's structure and ground state.", "The magnetic order is undecided, since the lowest states are too close to rank with confidence. DFT often gives a metal weak moments that the real one lacks, so this one's may not be real."]}, "run_times": {"this_property": ["Our DFT code, r²SCAN single point with electric field gradients, 2 runs (28 atoms, spin-polarised): 48 s (108 k-points) and 78 s (245 k-points) on 16 vCPUs (AMD EPYC).", "Our DFT code, r²SCAN single point (28 atoms, 216 k-points, spin-polarised): 1.7 min on 16 vCPUs (AMD EPYC).", "Together these used 61 vCPU-minutes."]}}